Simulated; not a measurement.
{"formula": "CoInGa2O6", "space_group": "C2/c", "property": "refractive index and optical absorption", "method": {"name": "r²SCAN+U by independent particles, moved to HSE06's gap, without excitons, local fields, phonons or spin–orbit coupling", "program": "dft", "known_error": "We have no test on magnets, and in our tests on 54 other crystals with direct gaps over 1.2 eV, it missed the refractive index measured below the gap by 3% on average."}, "notes": ["In a magnet one shift for all transitions is crude, and those within an ion's own shell, which colour many such crystals, are missing.", "Spin–orbit coupling, which is left out, may change the gap and this spectrum.", "The onsets share the error of HSE06's gap. In our tests on 44 magnetic insulators of 3d metals, HSE06 missed the measured gap, mostly an edge of absorption, by 0.7 eV on average, and was usually too wide.", "The remaining notes are on the crystal's structure and ground state.", "In our tests on oxides, the gap in r²SCAN with a U missed measured ones by 0.5 eV on average, and was about as often too wide as too narrow.", "r²SCAN+U can choose the wrong magnetic order, or give one to a crystal that really has none."], "values": {"refractive_index_at_long_wavelengths": 2.0, "electronic_permittivity": 4.02, "refractive_index_at_589_nm": 2.08, "refractive_index_at_589_nm_by_polarisation": {"at 20° from a": 1.99, "at 14° from b": 2.0, "at 25° from c": 2.25}, "birefringence_at_long_wavelengths": 0.202, "birefringence_at_589_nm": 0.259, "abbe_number": 14, "onset_of_direct_absorption_at_1_per_μm_eV": 3.26, "onset_above_band_gap_eV": 0.08, "onset_of_direct_absorption_at_10_per_μm_eV": 3.33, "direct_absorption_at_589_nm_per_μm": 0, "efficiency_of_an_ideal_solar_cell_0.5_μm_thick_by_direct_absorption_percent": 2.5}, "structure": {"cell": {"a": 9.642, "b": 9.2, "c": 5.286, "beta": 100.14}, "sites": [["Co", "4e", 0, 0.2225, 0.25], ["In", "4e", 0, 0.5932, 0.25], ["Ga", "8f", 0.1867, 0.0895, 0.7958], ["O", "8f", 0.1072, 0.2377, 0.5863], ["O", "8f", 0.1171, 0.4059, 0.1358], ["O", "8f", 0.1358, 0.0814, 0.1183]], "relaxed_in": "r²SCAN+U (U = 2.3 eV on Co)", "starting_structure": "a calculated one from the Alexandria database"}, "ground_state": {"method": "r²SCAN+U", "program": "dft", "energy_above_hull_meV_per_atom": 75, "magnetic_order": "antiferromagnetic", "kind_of_order_is_decided_in_this_method": false}, "notes_on_the_results": {"notes": ["Every transition is moved up by 1.36 eV, which makes the least direct gap 3.19 eV, as in HSE06. That is also its band gap, to within 0.02 eV.", "The transition across r²SCAN+U's least direct gap is forbidden or nearly so: its Kane energy 2|p|²/m is under 0.01 eV. The first transition at that point whose mean Kane energy is 1 eV or more lies 3.02 eV higher.", "The polarisations' onsets lie close together: their spread, from where one reaches 1 per μm to where all do, is 0.05 eV.", "Up to 10 eV, the mean ε₂, smoothed by 0.1 eV, has peaks of 2.0 at 3.8 eV and 2.9 at 5.8 eV.", "Sunlight (AM1.5G) offers 1.1 mA/cm² above the band gap of 3.17 eV, of which a film 500 nm thick on a mirror, with no reflection at its front, absorbs 1.0. With only the radiative loss of a perfect absorber with that gap, a film's efficiency would be 2.5%."]}, "run_times": {"this_property": ["HSE06 single point with band energies (40 atoms, 18 k-points, bands at 10 k-points, spin-polarised): 85 s on 32 vCPUs (AMD EPYC).", "r²SCAN+U single point with independent-particle optics (40 atoms, 96 k-points, 48-point k-mesh for the optics, 310 bands, k·p interpolation between the k-points, spin-polarised): 3.9 min on 16 vCPUs (AMD EPYC).", "r²SCAN+U single point with independent-particle optics (40 atoms, 96 k-points, 1 k-point for the optics, 74 empty bands, spin-polarised): 2.1 min on 16 vCPUs (AMD EPYC).", "Together these used 2.4 vCPU-hours."]}}